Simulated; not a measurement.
{"formula": "LiPb2NpTe4", "space_group": "P2/m", "property": "refractive index and optical absorption", "method": {"name": "r²SCAN+rVV10 by independent particles, moved to HSE06's gap, without excitons, local fields, phonons or spin–orbit coupling", "program": "dft", "known_error": "In our test on PbTe, whose gap spin–orbit coupling nearly closes, this method falsely made it a solar cell of 28% efficiency."}, "notes": ["In a magnet one shift for all transitions is crude, and those within an ion's own shell, which colour many such crystals, are missing. With Pb and Np, spin–orbit coupling could lower the edge by anything from almost nothing to about 1.2 eV, and no value from this spectrum is corrected for that. If p, d or f levels of Pb, Np and Te form a band edge, spin–orbit coupling mixes them, which can brighten a weak or forbidden transition, though not one that parity forbids, and can shrink the spread between polarisations. r²SCAN+rVV10 misplaces the f levels of Np, so the transitions from or to them are unreliable.", "Spin–orbit coupling, which is left out, splits a partly filled f shell, and may change the gap and this spectrum markedly.", "The onsets share the error of HSE06's gap. We have no test on such magnets, and in our tests on four magnetic dioxides of actinides HSE06 missed the measured gap by 0.3 eV on average.", "Coordinates of k are in the reciprocal axes of the conventional cell.", "The remaining notes are on the crystal's structure and ground state.", "A partly filled 5f shell has several states in r²SCAN, and a calculation can end in one that is up to 0.1 eV per atom above the lowest, with another gap and another ranking of the magnetic orders.", "The ground state's moments on neptunium are the spins alone, without the orbital moments that spin–orbit coupling brings. The real moments on neptunium, and their order, may be quite different, or they may vanish.", "The ground state's two gaps alone don't show whether spin–orbit coupling has inverted the bands.", "With moments on an open 5f shell, the gap in r²SCAN+rVV10 was typically one to two thirds of HSE06's in our tests, both without spin–orbit coupling, which may narrow them.", "With spin–orbit coupling a gap in r²SCAN+rVV10 is usually too narrow, unless the bands are inverted, so it needn't be nearer the real one than the gap without.", "r²SCAN+rVV10 can choose the wrong magnetic order, or give one to a crystal that really has none."], "caution": "Some of these results are doubtful; see the notes after them.", "values": {"refractive_index_at_long_wavelengths": 3.41, "electronic_permittivity": 11.7, "refractive_index_at_589_nm": 3.99, "refractive_index_at_589_nm_by_polarisation": {"along b": 3.69, "at 54° from a": 4.04, "at 35° from c": 4.22}, "birefringence_at_long_wavelengths": 0.145, "birefringence_at_589_nm": 0.531, "abbe_number": null, "onset_of_direct_absorption_at_1_per_μm_eV": 1.41, "onset_above_band_gap_eV": 0.16, "onset_of_direct_absorption_at_10_per_μm_eV": 2.15, "direct_absorption_at_589_nm_per_μm": 8.6, "efficiency_of_an_ideal_solar_cell_0.5_μm_thick_by_direct_absorption_percent": 28.5}, "structure": {"cell": {"a": 7.736, "b": 4.51, "c": 7.843, "beta": 109.03}, "sites": [["Li", "1a", 0, 0, 0], ["Pb", "1f", 0, 0.5, 0.5], ["Pb", "1g", 0.5, 0, 0.5], ["Np", "1e", 0.5, 0.5, 0], ["Te", "2m", 0.2492, 0, 0.7634], ["Te", "2n", 0.2422, 0.5, 0.2347]], "relaxed_in": "r²SCAN+rVV10", "starting_structure": "a calculated one from the Alexandria database"}, "ground_state": {"method": "r²SCAN+rVV10", "program": "dft", "energy_above_hull_meV_per_atom": 33, "magnetic_order": "ferromagnetic", "kind_of_order_is_decided_in_this_method": false}, "notes_on_the_results": {"notes": ["Spin–orbit coupling takes much of r²SCAN+rVV10's gap, so this spectrum, which lacks it, may be far from the real one.", "Every transition is moved up by 0.34 eV, which makes the least direct gap 1.38 eV, as in HSE06. The band gap in HSE06 is 1.25 eV, and without phonons nothing is absorbed between the two.", "The transition across r²SCAN+rVV10's least direct gap, at the zone-boundary point k = (0, 0, 0.5), is weak: its Kane energy 2|p|²/m is 0.01 eV, as a mean over polarisations. The first transition at that point whose mean Kane energy is 1 eV or more lies 0.18 eV higher.", "Some polarisation reaches 1 per μm at 1.39 eV, and at 1.86 eV all of them do, a spread of 0.47 eV. The first polarisation lies along b and the last at 26° from c, 90° apart.", "Up to 8 eV, the mean ε₂, smoothed by 0.1 eV, has a peak of 27 at 3.9 eV.", "Light of 589 nm lies above the direct gap, so the index there is the real part of a complex one, which we haven't tested and which can change fast with the wavelength. The mean index rises by 0.5206 from 656 to 486 nm, for an Abbe number of 5.7, which doesn't count, since the crystal absorbs at or near those wavelengths.", "Sunlight (AM1.5G) offers 37.5 mA/cm² above the band gap of 1.25 eV, of which a film 500 nm thick on a mirror, with no reflection at its front, absorbs 32.5 by direct transitions. With only the radiative loss of a perfect absorber with that gap, a film's efficiency would be 28.5%.", "The remaining notes are on the crystal's structure and ground state.", "The magnetic order is undecided, since the states that were compared may fill their orbitals differently."]}, "run_times": {"this_property": ["HSE06 single point with band energies, 2 runs (8 atoms, 45 k-points, bands at 9 k-points, spin-polarised): 4.9 to 21 min each on 16 vCPUs (Intel Xeon).", "PBEsol+U single point, 2 runs (8 atoms, 12 k-points, spin-polarised): 7 s to 1.8 min each on 4 vCPUs (Intel Xeon).", "PBEsol+U search for the lowest filling of the orbitals (8 atoms, 12 k-points, spin-polarised, light settings): 2.0 min on 4 vCPUs (Intel Xeon).", "r²SCAN+rVV10 single point with independent-particle optics, 2 runs (8 atoms, 144 k-points, spin-polarised): 77 s (1 k-point for the optics, 26 empty bands) and 17 min (58 empty bands, k·p interpolation between the k-points) on 16 vCPUs (Intel Xeon).", "Together these used 12 vCPU-hours."]}}